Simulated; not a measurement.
{"formula": "Ag2InAl2", "space_group": "P4/mbm", "property": "plasma frequency and Fermi velocity", "method": {"name": "r²SCAN", "program": "The DFT code and BoltzTraP2 26.3.1", "known_error": "In our tests on 28 metals, its plasma frequencies missed the measured ones by 13% in the median and were mostly too high, most of all in the magnets Fe and FeSn, at 1.7 and 2.6 times the measured."}, "notes": ["BoltzTraP2 interpolated the bands from 290 irreducible k-points. The sums over the Fermi surface are at 300 K, without spin–orbit coupling. The plasma frequency is Drude's, unscreened. All electrons are taken to have one mean free path λ, which isn't calculated. Correlations that make electrons heavier are left out."], "values": {"plasma_frequency_eV": 6.49, "rms_fermi_velocity_1e5_m_per_s": 10.6, "resistivity_times_mean_free_path_1e-16_ohm_m2": 12.7, "lowest_plasma_frequency_eV": 6.45, "highest_plasma_frequency_eV": 6.56, "resistivity_times_mean_free_path_along_best_axis_1e-16_ohm_m2": 11.7, "resistivity_times_mean_free_path_along_worst_axis_1e-16_ohm_m2": 13.3}, "structure": {"cell": {"a": 8.223, "c": 2.796}, "sites": [["Ag", "4g", 0.1737, 0.6737, 0], ["In", "2b", 0, 0, 0.5], ["Al", "4h", 0.3783, 0.8783, 0.5]], "relaxed_in": "r²SCAN", "starting_structure": "a calculated one from the Alexandria database"}, "ground_state": {"method": "r²SCAN", "program": "dft", "energy_above_hull_meV_per_atom": 112, "magnetic_order": "none"}, "notes_on_the_results": {"notes": ["The plasma frequency is 6.45 eV in the ab plane and 6.56 along c, with a root mean square of 6.49. On their own k-mesh, these sums have 0.27 states per eV and atom at the Fermi level.", "The resistivity times λ is 13.3 × 10⁻¹⁶ Ω m² in the ab plane and 11.7 along c, with a harmonic mean of 12.7."]}, "run_times": {"this_property": ["r²SCAN single point with band energies (10 atoms, 224 k-points, bands at 54 k-points): 20 s on 4 vCPUs (Intel Xeon).", "r²SCAN single point with band energies, 4 runs (10 atoms, 224 k-points): from 14 s (bands at 128 k-points) to 20 s (bands at 320 k-points) on 16 vCPUs (Intel Xeon), summing to 66 s.", "BoltzTraP2, band interpolation and Boltzmann transport, 3 runs (10 atoms, 6 bands): from 9 s (290 irreducible k-points) to 10 s (128 irreducible k-points) on 4 vCPUs (AMD EPYC), summing to 29 s.", "Together these used 21 vCPU-minutes."]}}